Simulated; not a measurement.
{"formula": "Mg30MnVO32", "space_group": "P4/mmm", "property": "Bader charges", "method": {"name": "r²SCAN+U (U = 1.7 eV on Mn and 1 eV on V), with Bader's analysis of the density", "program": "our DFT code", "known_error": "In our tests on over 100 crystals, our DFT code's and VASP's mean charges of an element differed by 0.01 e in the median, and by about 0.3 e at most, in perchlorates, where our DFT code's match a calculation with all the electrons."}, "notes": ["Sites are numbered by element in the order of the structure's list, and are given only where an element's atoms differ by 0.05 e or more.", "A Bader charge is not an oxidation state: in a salt it's usually smaller, and in an alloy it also counts how the atoms share the space.", "Our own script averages the atoms' charges, and gives any maximum of the density on a bond between two like atoms of a non-metal or metalloid to those atoms.", "The remaining notes are on the crystal's structure and ground state.", "In our tests on oxides, the gap in r²SCAN with a U missed measured ones by 0.5 eV on average, and was about as often too wide as too narrow.", "r²SCAN+U can choose the wrong magnetic order, or give one to a crystal that really has none."], "caution": "The crystal's structure or ground state is in some doubt; see the notes after the results.", "structure": {"cell": {"a": 8.437, "c": 8.438}, "sites": [["Mg", "1a", 0, 0, 0], ["Mg", "1b", 0, 0, 0.5], ["Mg", "2e", 0, 0.5, 0.5], ["Mg", "2f", 0, 0.5, 0], ["Mg", "4j", 0.249, 0.249, 0], ["Mg", "4k", 0.2495, 0.2495, 0.5], ["Mg", "8s", 0.2499, 0, 0.2501], ["Mg", "8t", 0.2485, 0.5, 0.2503], ["Mn", "1c", 0.5, 0.5, 0], ["V", "1d", 0.5, 0.5, 0.5], ["O", "2g", 0, 0, 0.2502], ["O", "2h", 0.5, 0.5, 0.2512], ["O", "4i", 0, 0.5, 0.2506], ["O", "4l", 0.2489, 0, 0], ["O", "4m", 0.2494, 0, 0.5], ["O", "4n", 0.2426, 0.5, 0], ["O", "4o", 0.2451, 0.5, 0.5], ["O", "8r", 0.2503, 0.2503, 0.25]], "relaxed_in": "r²SCAN+U (U = 1.7 eV on Mn and 1 eV on V)", "starting_structure": "a calculated one from the Materials Project"}, "values": {"mean_charges_e": {"Mg": 1.74, "Mn": 1.46, "V": 1.45, "O": -1.73}, "charges_of_unlike_sites_e": {"O1": -1.74, "O2": -1.65, "O3": -1.74, "O4": -1.74, "O5": -1.74, "O6": -1.7, "O7": -1.7, "O8": -1.74}, "mean_basin_volumes_Å3": {"Mg": 4.5, "Mn": 8.9, "V": 9.3, "O": 14.0}}, "ground_state": {"method": "r²SCAN+U", "program": "our DFT code", "energy_above_hull_meV_per_atom": 10, "magnetic_order": "ferrimagnetic", "kind_of_order_is_decided_in_this_method": false}, "notes_on_the_results": {"notes": ["The remaining notes are on the crystal's structure and ground state.", "The lowest calculated mixture of competing phases rests on the fitted energy of Mn, with which that metal's compounds are usually off by 0.1 eV for each of its atoms, and seldom by over 0.3. Alloys and other metal-rich compounds of Mn are left out in r²SCAN+U, and one of them might lower the mixture.", "The magnetic order is undecided, since the lowest states are too close to rank with confidence."]}, "run_times": {"this_property": ["Our DFT code, r²SCAN+U single point with Bader charges (64 atoms, 96 k-points, spin-polarised): 2.0 min on 16 vCPUs (Intel Xeon)."]}}